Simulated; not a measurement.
{"formula": "Li2O", "space_group": "P4_2/mnm", "property": "dielectric response", "method": {"name": "r²SCAN perturbation theory, at 0 K", "program": "dft", "known_error": "In our tests against measurements, in r²SCAN, electronic permittivities of main-group and closed-shell compounds were typically 4% too high (65 crystals), and static ones under 20 were 4% off (85, mostly measured at room temperature)."}, "notes": ["The indices and the reflectance, at normal incidence, hold well below the gap and above the vibrations, and the polarisability is by Clausius and Mossotti's relation. A single permittivity is a mean over directions, and the single index and the reflectance follow from the mean electronic permittivity. The principal indices are listed lowest first, and the birefringence is their spread.", "Tensors have x along a and y in the plane of a and b, and a Born tensor is that of the atom at its site's listed position, with a row for each direction of the field.", "The listed frequencies are harmonic, at Γ and transverse, with each degenerate set given once. Stability away from Γ wasn't calculated.", "The remaining notes are on the crystal's structure and ground state.", "The gap in r²SCAN is typically 20 to 30% too narrow, by our tests."], "values": {"static_permittivity": 7.11, "electronic_permittivity": 2.81, "ionic_permittivity": 4.3, "refractive_index": 1.68, "principal_refractive_indices": [1.592, 1.718, 1.718], "birefringence": 0.126, "reflectance_below_the_gap": 0.064, "electronic_polarisability_Å3_per_formula_unit": 2.52, "static_permittivity_tensor": [[8.08, 0, 0], [0, 8.08, 0], [0, 0, 5.17]], "electronic_permittivity_tensor": [[2.95, 0, 0], [0, 2.95, 0], [0, 0, 2.53]], "born_charges_e": [{"site": "Li", "mean": 0.93, "tensor": [[0.93, 0.07, 0], [0.07, 0.93, 0], [0, 0, 0.91]]}, {"site": "O", "mean": -1.85, "tensor": [[-1.86, -0.01, 0], [-0.01, -1.86, 0], [0, 0, -1.82]]}], "infrared_active_frequencies_cm-1": [306, 452, 546, 567], "permittivity_that_each_adds": [2.24, 0.34, 0.88, 0.83], "other_optical_frequencies_cm-1": [154, 325, 440, 523, 570, 576, 713], "highest_polar_longitudinal_frequency_cm-1": 780}, "measured": ["Measured on Li2O (Fm-3m): electronic permittivity 2.68 (infrared reflectivity).", "Measured on Li2O (antifluorite, Fm-3m): highest zone-centre phonon 520 cm⁻¹ (powder, Raman spectroscopy).", "Measured on Li2O (Fm-3m): refractive index 1.64 (at 590 nm).", "Measured on Li2O (Fm-3m): refractive index 1.644 (at 589.3 nm, 293 K).", "Measured on Li2O (antifluorite (C1), Fm-3m): refractive index 1.644 (at 589 nm).", "Measured on Li2O (Fm-3m): static permittivity 8.1 (single crystal, 298 K).", "Measured on Li2O (Fm-3m): static permittivity 6 (at 7-15 GHz, before irradiation, microwave cavity perturbation)."], "structure": {"cell": {"a": 4.278, "c": 3.06}, "sites": [["Li", "4f", 0.3122, 0.3122, 0], ["O", "2a", 0, 0, 0]], "relaxed_in": "r²SCAN", "starting_structure": "a calculated one from the Open Quantum Materials Database"}, "ground_state": {"method": "r²SCAN", "program": "dft", "energy_above_hull_meV_per_atom": 73, "magnetic_order": "none"}, "notes_on_the_results": {"notes": ["Of the 4.30 that the ions add to the mean permittivity, 2.24 comes from the vibration at 306 cm⁻¹ (kinetic energy 56% Li and 44% O), 0.88 from that at 546 cm⁻¹ (54% Li and 46% O) and 0.83 from that at 567 cm⁻¹ (80% Li and 20% O). The polar vibrations' mean frequency, weighted by what each adds and taken over inverse squares, is 372 cm⁻¹.", "The lowest optical vibration's kinetic energy is 100% Li, and the highest one's 100% Li.", "The structure's symmetry forbids piezoelectricity.", "The remaining notes are on the crystal's structure and ground state.", "The crystal lies 73 meV per atom above another structure of this formula, a measured one (COD 4121514) in space group Fm-3m."]}, "run_times": {"this_property": ["r²SCAN DFPT Γ-point phonons, permittivity and Born charges with their ground state (6 atoms, 160 k-points, further k-points of its own for the field's response): 13 s on 4 vCPUs (Intel Xeon)."]}}